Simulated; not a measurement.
{"formula": "(NH4)2SnCl6", "space_group": "Fm-3m", "property": "Bader charges", "method": {"name": "r²SCAN+rVV10, with Bader's analysis of the density", "program": "our DFT code", "known_error": "In our tests on over 100 crystals, our DFT code's and VASP's mean charges of an element differed by 0.01 e in the median, and by about 0.3 e at most, in perchlorates, where our DFT code's match a calculation with all the electrons."}, "notes": ["A Bader charge is not an oxidation state: in a salt it's usually smaller, and in an alloy it also counts how the atoms share the space.", "Our own script averages the atoms' charges, and gives any maximum of the density on a bond between two like atoms of a non-metal or metalloid to those atoms.", "The values leave out spin–orbit coupling.", "The remaining notes are on the crystal's structure and ground state.", "In a crystal of molecules, the gap in r²SCAN+rVV10 was typically 35 to 45% narrower than by G₀W₀ in our tests."], "structure": {"cell": {"a": 10.051}, "sites": [["N", "8c", 0.25, 0.25, 0.25], ["H", "32f", 0.1912, 0.1912, 0.1912], ["Sn", "4a", 0, 0, 0], ["Cl", "24e", 0.2428, 0, 0]], "relaxed_in": "r²SCAN+rVV10", "starting_structure": "a calculated one from the Materials Project"}, "values": {"mean_charges_e": {"N": -1.11, "H": 0.49, "Sn": 2.13, "Cl": -0.64}, "mean_basin_volumes_Å3": {"N": 15.9, "H": 3.0, "Sn": 12.1, "Cl": 31.0}}, "ground_state": {"method": "r²SCAN+rVV10", "program": "our DFT code", "energy_above_hull_meV_per_atom": 15, "magnetic_order": "none"}, "notes_on_the_results": {"notes": ["The remaining notes are on the crystal's structure and ground state.", "The crystal lies 15 meV per atom above another structure of this formula, a measured one (COD 9013381) in space group Fm-3m too but with its atoms arranged differently."]}, "run_times": {"this_property": ["Our DFT code, r²SCAN+rVV10 single point with Bader charges (17 atoms, 6×6×6 k-mesh): 16 s on 4 vCPUs (Intel Xeon)."]}}